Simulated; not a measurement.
{"formula": "PaIrS4", "space_group": "Cccm", "property": "electric field gradients and quadrupole couplings", "method": {"name": "r²SCAN", "program": "dft", "known_error": "These runs use's own PAW data, which differ from the ground state's."}, "notes": ["The gradients are for atoms at rest. Vzz is the tensor's principal value of largest size. A coupling is the size of eQVzz/h, for the isotope's tabulated quadrupole moment Q (Stone, IAEA, INDC(NDS)-0833, 2021). A site's number counts its element's sites in the structure's order.", "Spin–orbit coupling is left out, which can move the gradients at and beside Pa and Ir. In our tests it moved some heavy elements' by next to nothing, and Bi's in Bi₂Se₃ by over half.", "The remaining notes are on the crystal's structure and ground state.", "Few compounds of Pa have been made, so a missing competing phase is likelier than usual."], "structure": {"cell": {"a": 7.687, "b": 9.59, "c": 7.274}, "sites": [["Pa", "4e", 0.25, 0.25, 0], ["Ir", "4a", 0, 0, 0.25], ["S", "8h", 0, 0.2532, 0.25], ["S", "8l", 0.2047, 0.9797, 0]], "relaxed_in": "r²SCAN", "starting_structure": "a calculated one from the Alexandria database"}, "values": {"sites": {"Pa": {"Vzz_1e21_V_per_m2": -11.5, "asymmetry": 0.69}, "Ir": {"Vzz_1e21_V_per_m2": -5.89, "asymmetry": 0.51, "Vzz_axis": "along c", "isotope": "191Ir", "quadrupole_coupling_size_MHz": 116, "highest_NQR_line_MHz": 60.6}, "S1": {"Vzz_1e21_V_per_m2": 12.5, "asymmetry": 0.28, "isotope": "33S", "quadrupole_coupling_size_MHz": 21.0, "highest_NQR_line_MHz": 10.7}, "S2": {"Vzz_1e21_V_per_m2": -12.6, "asymmetry": 0.41, "isotope": "33S", "quadrupole_coupling_size_MHz": 21.2, "highest_NQR_line_MHz": 10.9}}}, "ground_state": {"method": "r²SCAN", "program": "dft", "energy_above_hull_meV_per_atom": 33, "magnetic_order": "none"}, "notes_on_the_results": {"notes": ["By Löwdin's projections in the DFT code, Ir's d orbitals hold 7.76 electrons, and dxy + dx²−y² − (dxz + dyz)/2 − dz² is +0.05, with z along the axis of Vzz. These counts move charge from anions to cations, so they compare only between sites with like neighbours, and to about 0.03 electron. A positive imbalance makes Vzz more positive, but uneven p orbitals, which aren't counted, often outweigh it.", "The gradient at Ir is less sure than the known error says.", "The remaining notes are on the crystal's structure and ground state.", "At its size, the gap in r²SCAN is typically 20 to 40% too narrow, by our tests, and can be under half the real one."]}, "run_times": {"this_property": ["r²SCAN single point with electric field gradients (12 atoms, 144 k-points): 24 s on 4 vCPUs (Intel Xeon).", "r²SCAN single point (12 atoms, 144 k-points): 55 s on 4 vCPUs (Intel Xeon).", "Together these used 5.3 vCPU-minutes."]}}